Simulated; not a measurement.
{"formula": "Sr3Fe2ScO9", "space_group": "P-3m1", "property": "orbital make-up of the electronic states", "method": {"name": "r²SCAN+U (U = 2.5 eV on Fe), with Löwdin's projections of the states", "program": "our DFT code", "known_error": "In our tests on eleven compounds of Cr to Ni, VASP's U, which acts on other orbitals than our DFT code's, gave the d states 1 to 9 points more of the valence edge, in one made the lowest empty state another band's, and moved the d states' centre up by up to 0.4 eV and the anion's p down by up to 0.6 in the five where those were compared, while another choice of orbitals often changes a share by 10 to 60% of itself."}, "notes": ["Our DFT code projects the states on free atoms' orbitals, made orthogonal by Löwdin's method, and our own script averages over energy, so counts and shares are approximate.", "A shell's centre is the mean energy of the middle 80% of its filled states, over all its element's atoms, and its marks are the means around their 10% and 90% points. Its count includes its share of the bonds, so a formally empty shell has one too.", "What a shell has below the lowest energy that is counted, as in the 2s bands of N, O and F, is left out, so its count can be short.", "Energies are from the Fermi level, and states are counted down to −12 eV. A shell may have gaps between its marks, so its centre is a mean and needn't be a level. Weight in a distant band can pull a mark far out, and the centre too.", "The U lowers the filled states of the shell that it acts on and raises the empty ones, so these figures depend on its size.", "Densities of states are of both spins, and are converged to about 5%, except beside narrow peaks and in dips. Those at the Fermi level are averaged over about 0.1 eV, so beside a steep edge they take in its tail.", "The rest of the states lies in shells that aren't named, such as most elements' outer s, or in no orbital, as between the atoms. Most metals' empty p shells aren't projected on, so their neighbours' counts and shares take in part of that weight.", "The empty d shell of Sr is projected on for the shares, and not for the counts.", "The d shells of Sr and Sc are wide enough to take in part of the neighbours' states, so their weight in the filled states and at the Fermi level can be too high.", "The remaining notes are on the crystal's structure and ground state.", "r²SCAN+U can choose the wrong magnetic order, or give one to a crystal that really has none."], "caution": "The crystal's structure or ground state is in some doubt; see the notes after the results.", "structure": {"cell": {"a": 5.511, "c": 6.757}, "sites": [["Sr", "1a", 0, 0, 0], ["Sr", "2d", "1/3", "2/3", 0.3266], ["Fe", "2d", "1/3", "2/3", 0.8346], ["Sc", "1b", 0, 0, 0.5], ["O", "3e", 0.5, 0, 0], ["O", "6i", 0.1734, 0.8266, 0.678]], "relaxed_in": "r²SCAN+U (U = 2.5 eV on Fe)", "starting_structure": "a calculated one from the Alexandria database"}, "values": {"filled_shells": {"Fe 3d": {"electrons_per_atom": 5.6, "centre_eV": -5.83, "lower_mark_eV": -6.9, "upper_mark_eV": -2.3}, "Sc 3d": {"electrons_per_atom": 1.3, "centre_eV": -3.02, "lower_mark_eV": -4.8, "upper_mark_eV": -1.2}, "O 2p": {"electrons_per_atom": 5.1, "centre_eV": -2.35, "lower_mark_eV": -4.9, "upper_mark_eV": -0.7}}, "states_at_the_fermi_level_per_eV_per_atom": 0.16, "mean_states_per_eV_per_atom_in_ranges_from_the_fermi_level": {"−1.5 to 0 eV": 0.78, "−0.3 to 0 eV": 0.37, "0 to 0.3 eV": 0.13, "0 to 1.5 eV": 0.087}, "shares_at_the_fermi_level_percent": {"O 2p": 76, "Fe 3d": 16, "Sc 3d": 2, "Sr 4d": 1, "the rest": 5}, "states_at_the_fermi_level_per_eV_per_atom_of_its_element": {"Sr 4d": 0.004, "Fe 3d": 0.2, "Sc 3d": 0.054, "O 2p": 0.21}}, "ground_state": {"method": "r²SCAN+U", "program": "our DFT code", "energy_above_hull_meV_per_atom": 25, "magnetic_order": "ferromagnetic"}, "notes_on_the_results": {"notes": ["Within 1.5 eV of the Fermi level the density of states, per eV and atom and averaged over about 0.1 eV, is highest (1.27) at −1.25 eV. It stays above half of that from −2.12 to −0.73 eV, which reaches beyond those 1.5 eV. Within 1.5 eV of the Fermi level it is lowest (0.025) at +0.65 eV.", "The remaining notes are on the crystal's structure and ground state.", "The Fe ions lie on a symmetry axis and, by a rough count from the net moment, may have their d level partly filled, and no run started from a Jahn–Teller distortion that alternates from ion to ion. So r²SCAN+U could have missed a gap that needs such a distortion, or an order of the orbitals or charges.", "The electrons with a U may settle in several states, and this is the lowest that a search found in this cell.", "The crystal comes out as a metal with its U, which suits insulators: a U favours moments, and an order of charges or orbitals that would open a gap can be missed."]}, "run_times": {"this_property": ["Our DFT code, r²SCAN+U single point with density of states, 2 runs (15 atoms, 384 k-points, 1,960-point k-mesh for the density of states, spin-polarised): 43 to 53 s each on 16 vCPUs.", "Of these, the runs added for the analysis of the shells (methods run: r²SCAN+U) used 11 vCPU-minutes.", "Of these, the runs added for the analysis of the Fermi level (methods run: r²SCAN+U) used 14 vCPU-minutes.", "A calculation may also rest on runs that weren't added for it."]}}